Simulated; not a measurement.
{"formula": "Ta4V9", "space_group": "R-3m", "property": "Bader charges", "method": {"name": "r²SCAN, with Bader's analysis of the density", "program": "our DFT code", "known_error": "In our tests on over 100 crystals, our DFT code's and VASP's mean charges of an element differed by 0.01 e in the median, and by about 0.3 e at most, in perchlorates, where our DFT code's match a calculation with all the electrons."}, "notes": ["Sites are numbered by element in the order of the structure's list, and are given only where an element's atoms differ by 0.05 e or more.", "A Bader charge is not an oxidation state: in a salt it's usually smaller, and in an alloy it also counts how the atoms share the space.", "Our own script averages the atoms' charges, and gives any maximum of the density on a bond between two like atoms of a non-metal or metalloid to those atoms.", "Electrons between the atoms, as in an electride, count as an atom's unless the density has a maximum there.", "The values leave out spin–orbit coupling.", "The remaining notes are on the crystal's structure and ground state.", "r²SCAN can give a metal moments that are too large, or that the real one lacks, and can choose the wrong order."], "caution": "The crystal's structure or ground state is in some doubt; see the notes after the results.", "structure": {"cell": {"a": 4.956, "c": 27.404}, "sites": [["Ta", "6c", 0, 0, 0.1673], ["Ta", "6c", 0, 0, 0.3522], ["V", "3a", 0, 0, 0], ["V", "6c", 0, 0, 0.4567], ["V", "18h", 0.1657, 0.8343, 0.7424]], "relaxed_in": "r²SCAN", "starting_structure": "a calculated one from the Open Quantum Materials Database"}, "values": {"mean_charges_e": {"Ta": 0.03, "V": -0.01}, "charges_of_unlike_sites_e": {"Ta1": -0.16, "Ta2": 0.21, "V1": -0.09, "V2": 0.33, "V3": -0.11}, "mean_basin_volumes_Å3": {"Ta": 18.6, "V": 13.3}}, "ground_state": {"method": "r²SCAN", "program": "our DFT code", "energy_above_hull_meV_per_atom": 69, "magnetic_order": "ferromagnetic", "kind_of_order_is_decided_in_this_method": false}, "notes_on_the_results": {"notes": ["The remaining notes are on the crystal's structure and ground state.", "The magnetic order is undecided, since the lowest states are too close to rank with confidence."]}, "run_times": {"this_property": ["Our DFT code, r²SCAN single point with Bader charges (13 atoms, 512 k-points, spin-polarised): 33 s on 16 vCPUs (AMD EPYC)."]}}